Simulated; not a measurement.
{"formula": "Ca6As2PI3", "space_group": "C2/m", "property": "refractive index and optical absorption", "method": {"name": "r²SCAN+rVV10 by independent particles, moved to HSE06's gap, without excitons, local fields, phonons or spin–orbit coupling", "program": "dft", "known_error": "In our tests on 54 crystals with direct gaps over 1.2 eV, it missed the refractive index measured below the gap by 3% on average, while Abbe numbers were about a quarter too high, and absorption near the edge was often only half the measured."}, "notes": ["If p, d or f levels of I form a band edge, spin–orbit coupling mixes them, which can brighten a weak or forbidden transition, though not one that parity forbids, and can shrink the spread between polarisations.", "The onsets share the error of HSE06's gap. In our tests on 150 semiconductors to which it gave 1 to 4 eV, HSE06 missed the measured gap by 0.3 eV on average, and was up to about 1 eV too narrow in ionic ones.", "Coordinates of k are in the reciprocal axes of the conventional cell.", "The remaining notes are on the crystal's structure and ground state.", "The gap in r²SCAN+rVV10 is typically 20 to 30% too narrow, by our tests."], "structure": {"cell": {"a": 7.509, "b": 13.003, "c": 7.792, "beta": 108.72}, "sites": [["Ca", "4i", 0.2639, 0, 0.8063], ["Ca", "8j", 0.2287, 0.1642, 0.1935], ["As", "4g", 0, 0.3333, 0], ["P", "2a", 0, 0, 0], ["I", "2d", 0, 0.5, 0.5], ["I", "4h", 0, 0.1668, 0.5]], "relaxed_in": "r²SCAN+rVV10", "starting_structure": "a calculated one from the Alexandria database"}, "values": {"refractive_index_at_long_wavelengths": 2.38, "electronic_permittivity": 5.67, "refractive_index_at_589_nm": 2.61, "refractive_index_at_589_nm_by_polarisation": {"perpendicular to the ab plane": 2.57, "along b": 2.63, "along a": 2.63}, "birefringence_at_long_wavelengths": 0.012, "birefringence_at_589_nm": 0.061, "abbe_number": null, "onset_of_direct_absorption_at_1_per_μm_eV": 2.58, "onset_above_band_gap_eV": 0.35, "onset_of_direct_absorption_at_10_per_μm_eV": 2.91, "direct_absorption_at_589_nm_per_μm": 0, "efficiency_of_an_ideal_solar_cell_0.5_μm_thick_by_direct_absorption_percent": 9.1}, "ground_state": {"method": "r²SCAN+rVV10", "program": "dft", "energy_above_hull_meV_per_atom": 0, "magnetic_order": "none"}, "notes_on_the_results": {"notes": ["Every transition is moved up by 0.46 eV, which makes the least direct gap 2.57 eV, as in HSE06. The band gap in HSE06 is 2.24 eV, and without phonons nothing is absorbed between the two.", "The transition across r²SCAN+rVV10's least direct gap, at a point near k = (0.09, 1, −0.06), is weak: its Kane energy 2|p|²/m is 0.26 eV, as a mean over polarisations. The first transition at that point whose mean Kane energy is 1 eV or more lies 1.33 eV higher.", "Some polarisation reaches 1 per μm at 2.57 eV, and at 2.72 eV all of them do, a spread of 0.14 eV. The first polarisation lies along a and the last perpendicular to the ab plane, 89° apart.", "Up to 10 eV, the mean ε₂, smoothed by 0.1 eV, has peaks of 7.7 at 4.3 eV and 7.1 at 6.2 eV.", "The mean index rises by 0.3194 from 656 to 486 nm, for an Abbe number of 5.0, which doesn't count, since the crystal absorbs at or near those wavelengths.", "Sunlight (AM1.5G) offers 10.0 mA/cm² above the band gap of 2.24 eV, of which a film 500 nm thick on a mirror, with no reflection at its front, absorbs 5.2 by direct transitions. With only the radiative loss of a perfect absorber with that gap, a film's efficiency would be 9.1%. With so indirect a gap a real film also absorbs with a phonon's help, as silicon does, and could be far more efficient.", "Spin–orbit coupling, which is left out, narrows the band gap by 0.09 eV, but hardly changes the least direct one."]}, "run_times": {"this_property": ["HSE06 single point with band energies (12 atoms, 3×3×3 k-mesh, bands at 7 k-points): 33 s on 16 vCPUs (Intel Xeon).", "r²SCAN+rVV10 single point with independent-particle optics (12 atoms, 60 k-points, 167 bands, k·p interpolation between the k-points): 5.0 min on 4 vCPUs (Intel Xeon).", "r²SCAN+rVV10 single point with independent-particle optics (12 atoms, 60 k-points, 1 k-point for the optics, 53 empty bands): 70 s on 4 vCPUs (Intel Xeon).", "Together these used 34 vCPU-minutes."]}}